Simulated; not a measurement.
{"material": "amorphous SiO₂/largely crystalline HfO₂ with an oxide layer of 75% Sn and 25% C", "family": "dipole layers between amorphous silica and largely crystalline hafnia", "design": {"dopant": "C", "codopant": "Sn", "share": 75}, "added_cations_1e14_per_cm2": {"C": 1.81, "Sn": 5.44}, "method": "Learned potentials made this structure. NEP89 quenched the two films, and PET-MAD relaxed them, and then, with every mass set to 25 u, melted the middle of the stack at 5000 K, held it at 3200 K for 4.5 ps, cooled it to 1400 K in 9 ps and then to 100 K, and relaxed it. r²SCAN at 500 eV (PAW, Γ point, dipole correction) then relaxed it for up to 12 steps, towards 0.12 eV/Å. Atoms tagged 0 stayed where the potentials put them, and those tagged 2 moved as one body. The undoped stacks' and crystalline oxides' values were calculated beforehand in the DFT code, with the same PAW files. A threshold shift is the vacuum step of a blank, which is the same stack with a layer of HfO₂, less this stack's. In trials with C alone, no chain of bonds joined the silica to the hafnia in 12 of 16 cells. The shift of such a cell is that of two separate faces with the oxide between them, and not of a bonded gate stack. About half of the carbon was free CO₂.", "check_against_measurements": "This method missed its check: for six elements, differences between mean shifts were 0.32 V off, where 0.25 was allowed and predicting no change gives 0.44. That supports a large change's direction, and not its size. The other quantities are unchecked. No measured shift was compared for C. No measured shift was compared for Sn.", "limits": "There is no silicon channel, gate metal or fixed charge, and the layer was put at the interface by hand. The potentials have no explicit long-range electrostatics. PET-MAD's energies favour large dipoles more than r²SCAN's do, so it probably exaggerates differences between layers. The slab's free faces can set its gap. The melt's height is fixed by an assumed volume for each oxide, which the added thickness mostly repeats.", "note": "This is one small glass. Its step scatters from glass to glass by 0.6 to 1.2 V, depending on the layer, so only the mean of many is a prediction. A state's shares are as the DFT code divides it among the atoms, and another division would give other shares.", "zero_of_the_shifts": "The blank only adds HfO₂ to HfO₂, which should shift nothing, yet its vacuum step lies 0.26 ± 0.05 V from that of the stack with no layer, for an unknown cause. So the zero of these shifts is unsure by about that much, and those from the blank were mostly more negative than the measured ones. This layer's mean shift is negative from the blank and positive from the stack with no layer, so the calculation doesn't show which way it moves a threshold.", "threshold_shift_of_all_cells_V": {"mean": -0.036, "standard_error": 0.083, "cells": 109, "mean_from_the_stack_with_no_layer": 0.243}, "r2SCAN": {"vacuum_step_hafnia_less_silica_eV": -0.155, "slab_gap_eV": 2.885, "highest_filled_state_shares": {"O": 0.95, "Si": 0.0, "Hf": 0.04, "Sn": 0.0, "C": 0.0}, "lowest_empty_state_shares": {"O": 0.59, "Si": 0.03, "Hf": 0.05, "Sn": 0.31, "C": 0.02}, "threshold_shift_V": -0.618, "largest_force_left_eV_per_angstrom": 1.013, "dopants": {"C": {"effective_coordination_number": 2.48, "oxygen_bond_angstrom": 1.23, "share_of_its_oxygens_on_Si": 0.0, "share_of_its_oxygens_on_Hf": 0.2}, "Sn": {"effective_coordination_number": 5.09, "oxygen_bond_angstrom": 2.033, "share_of_its_oxygens_on_Si": 0.19, "share_of_its_oxygens_on_Hf": 0.7}}, "Si_O_Si_bridges": 46, "oxygens_on_one_Si": 4, "O_O_bonds": 0}, "structure_from_the_learned_potentials": {"cell_angstrom": [10.5, 10.5, 30.0], "elements": "O O O O O O Si O O O O Si O Si O O O O O O Si Si O O O Si O O Si Si O O Si O O O Si Si O O O Si O Si O Si O O O O O Si Si Si O O Si Si O Si O Si O Si O O O Si O O O Si O O O Hf O O O Hf Hf Hf O O O Hf Hf O O O O O O O O O O O Hf O O Hf O Hf O Hf O O Hf Hf O O Hf O O Hf Hf Hf O O O O O Hf Hf Hf O O O O O O Hf O O O Hf Hf O O Hf Hf O O Sn O O Sn O Sn O C O Sn O O O Sn Sn O O O O C O O O O", "tags": "100011010110110101000100011010111101001101001011100110001101101100100010121122221211212212122221111112212112212121122112222121111212211211122212111111111111111111111111", "positions_angstrom": [[2.794, 6.289, 12.057], [0.661, 9.747, 8.375], [6.392, 0.08, 6.11], [7.056, 6.276, 8.0], [8.952, 0.81, 11.772], [6.603, 4.472, 9.941], [3.548, 4.322, 8.622], [0.862, 0.124, 12.792], [1.014, 5.761, 5.752], [1.764, 9.187, 10.778], [5.953, 9.71, 13.085], [2.032, 4.522, 6.051], [4.923, 4.462, 11.972], [6.517, 9.595, 10.15], [0.21, 8.219, 6.257], [8.643, 2.2, 9.68], [8.786, 9.761, 7.1], [3.621, 5.344, 9.846], [6.623, 9.384, 8.524], [3.448, 2.837, 9.269], [7.683, 5.137, 8.931], [4.78, 8.814, 12.318], [4.848, 4.446, 7.652], [6.923, 8.059, 6.174], [3.56, 4.6, 5.399], [10.334, 5.904, 9.678], [7.338, 5.187, 12.508], [0.083, 6.417, 8.163], [1.551, 10.268, 9.612], [8.781, 2.547, 8.124], [7.64, 9.057, 11.283], [2.431, 3.765, 11.695], [1.782, 9.334, 12.389], [3.353, 9.414, 12.797], [0.452, 0.403, 5.997], [0.123, 2.68, 12.241], [10.4, 6.648, 6.553], [6.131, 1.59, 6.677], [0.4, 4.424, 10.145], [7.948, 7.874, 13.61], [1.228, 3.154, 5.602], [0.826, 4.002, 11.677], [7.602, 1.926, 7.237], [0.953, 1.858, 6.563], [0.539, 6.938, 10.691], [5.069, 4.354, 6.046], [8.74, 5.881, 9.917], [5.094, 9.032, 10.722], [7.998, 10.367, 14.179], [2.431, 1.623, 7.172], [10.278, 2.245, 7.617], [0.055, 1.139, 11.789], [7.805, 1.625, 10.924], [3.51, 1.493, 8.365], [5.62, 2.829, 5.725], [5.017, 1.381, 7.831], [7.573, 9.291, 12.942], [6.48, 4.226, 11.55], [8.871, 6.285, 6.067], [3.49, 4.965, 11.422], [0.74, 0.996, 10.321], [7.275, 6.494, 6.408], [5.073, 7.3, 12.757], [1.201, 6.636, 12.144], [2.263, 4.556, 7.663], [8.531, 4.134, 7.992], [6.623, 0.696, 10.364], [10.399, 9.663, 6.929], [6.222, 5.468, 5.653], [3.064, 0.186, 9.174], [1.107, 7.994, 13.021], [7.186, 9.444, 6.989], [8.631, 2.086, 18.628], [4.055, 10.255, 24.589], [9.654, 10.238, 18.178], [7.511, 0.404, 18.949], [9.292, 2.608, 22.587], [7.552, 7.815, 24.543], [7.558, 10.258, 24.591], [5.803, 3.856, 24.171], [9.075, 3.398, 16.966], [7.554, 1.197, 23.066], [9.513, 5.222, 16.165], [7.606, 1.386, 20.856], [4.053, 2.562, 24.538], [5.66, 7.617, 17.132], [4.058, 6.442, 23.065], [9.305, 0.078, 22.777], [0.525, 6.691, 20.976], [4.052, 5.005, 24.597], [6.137, 6.01, 15.53], [2.298, 2.602, 22.586], [0.558, 5.002, 24.601], [9.3, 7.856, 22.586], [5.807, 0.079, 22.774], [7.614, 6.852, 20.988], [5.716, 1.347, 19.013], [5.321, 3.953, 18.573], [2.327, 2.871, 20.46], [7.736, 9.22, 20.08], [0.471, 1.441, 20.784], [5.807, 9.107, 24.163], [5.8, 2.605, 22.583], [5.429, 4.292, 16.612], [7.553, 5.007, 24.601], [9.146, 3.017, 20.43], [2.298, 6.739, 19.028], [0.548, 2.56, 24.542], [9.302, 3.857, 24.176], [5.914, 8.066, 20.447], [5.806, 5.326, 22.781], [5.305, 8.923, 15.648], [7.555, 6.445, 23.071], [4.037, 6.719, 20.946], [4.021, 1.473, 20.954], [2.308, 9.104, 24.164], [0.558, 6.439, 23.069], [5.801, 2.915, 20.416], [9.935, 7.013, 18.686], [2.314, 7.851, 22.579], [7.547, 2.564, 24.544], [4.062, 7.813, 24.537], [9.306, 5.33, 22.789], [2.372, 8.095, 20.498], [4.054, 1.193, 23.064], [9.266, 7.897, 20.475], [9.874, 1.804, 15.992], [2.422, 9.476, 18.929], [7.234, 3.59, 16.449], [0.563, 7.81, 24.535], [4.329, 5.938, 17.169], [2.306, 5.324, 22.779], [9.306, 9.108, 24.169], [7.59, 7.752, 17.113], [0.47, 9.175, 20.563], [0.556, 10.251, 24.594], [4.011, 5.469, 19.251], [0.781, 0.158, 19.275], [0.553, 3.963, 20.816], [2.303, 0.076, 22.775], [0.554, 1.192, 23.068], [2.304, 3.856, 24.171], [2.42, 1.455, 18.94], [5.807, 7.854, 22.579], [4.078, 0.159, 19.343], [2.301, 4.239, 18.894], [0.481, 5.271, 12.663], [0.709, 5.426, 19.362], [5.705, 6.739, 19.033], [9.292, 10.442, 16.131], [1.446, 6.527, 16.112], [4.81, 2.29, 15.042], [5.028, 1.842, 16.235], [6.126, 0.099, 15.215], [5.526, 9.29, 18.566], [7.072, 2.74, 11.819], [4.446, 3.501, 14.899], [9.366, 7.055, 16.754], [6.574, 6.484, 13.721], [9.731, 4.243, 18.709], [5.107, 1.507, 14.064], [4.07, 4.007, 20.752], [4.16, 9.211, 20.779], [2.097, 7.487, 16.196], [10.088, 8.666, 15.816], [2.739, 8.443, 16.274], [7.405, 0.282, 16.769], [7.46, 3.982, 20.597]]}, "structure_after_r2SCAN": {"cell_angstrom": [10.5, 10.5, 30.0], "elements": "O O O O O O Si O O O O Si O Si O O O O O O Si Si O O O Si O O Si Si O O Si O O O Si Si O O O Si O Si O Si O O O O O Si Si Si O O Si Si O Si O Si O Si O O O Si O O O Si O O O Hf O O O Hf Hf Hf O O O Hf Hf O O O O O O O O O O O Hf O O Hf O Hf O Hf O O Hf Hf O O Hf O O Hf Hf Hf O O O O O Hf Hf Hf O O O O O O Hf O O O Hf Hf O O Hf Hf O O Sn O O Sn O Sn O C O Sn O O O Sn Sn O O O O C O O O O", "tags": "100011010110110101000100011010111101001101001011100110001101101100100010121122221211212212122221111112212112212121122112222121111212211211122212111111111111111111111111", "positions_angstrom": [[2.809, 6.252, 12.122], [0.661, 9.747, 8.375], [6.392, 0.08, 6.11], [7.056, 6.276, 8.0], [8.981, 0.772, 11.677], [6.624, 4.47, 9.949], [3.548, 4.322, 8.622], [0.832, 0.075, 12.759], [1.014, 5.761, 5.752], [1.644, 9.147, 10.729], [5.637, 9.785, 12.973], [2.032, 4.522, 6.051], [4.942, 4.433, 11.943], [6.417, 9.643, 10.122], [0.21, 8.219, 6.257], [8.644, 2.204, 9.669], [8.786, 9.761, 7.1], [3.61, 5.342, 9.852], [6.623, 9.384, 8.524], [3.448, 2.837, 9.269], [7.683, 5.137, 8.931], [4.678, 8.691, 12.164], [4.848, 4.446, 7.652], [6.923, 8.059, 6.174], [3.56, 4.6, 5.399], [10.343, 5.847, 9.66], [7.364, 5.224, 12.514], [0.083, 6.417, 8.163], [1.55, 10.269, 9.601], [8.781, 2.547, 8.124], [7.459, 9.115, 11.317], [2.432, 3.745, 11.641], [1.668, 9.242, 12.341], [3.234, 9.172, 12.696], [0.452, 0.403, 5.997], [0.142, 2.635, 12.259], [10.4, 6.648, 6.553], [6.131, 1.59, 6.677], [0.35, 4.346, 10.125], [7.771, 8.177, 13.746], [1.228, 3.154, 5.602], [0.827, 3.946, 11.651], [7.602, 1.926, 7.237], [0.953, 1.858, 6.563], [0.614, 6.834, 10.661], [5.069, 4.354, 6.046], [8.751, 5.885, 9.903], [4.964, 9.077, 10.587], [7.525, 10.82, 13.855], [2.431, 1.623, 7.172], [10.278, 2.245, 7.617], [0.069, 1.115, 11.75], [7.808, 1.632, 10.913], [3.51, 1.493, 8.365], [5.62, 2.829, 5.725], [5.017, 1.381, 7.831], [7.292, 9.48, 12.924], [6.51, 4.243, 11.569], [8.871, 6.285, 6.067], [3.507, 4.944, 11.435], [0.792, 1.033, 10.296], [7.275, 6.494, 6.408], [5.3, 7.257, 12.503], [1.203, 6.555, 12.144], [2.263, 4.556, 7.663], [8.531, 4.134, 7.992], [6.584, 0.745, 10.349], [10.399, 9.663, 6.929], [6.222, 5.468, 5.653], [3.064, 0.186, 9.174], [0.964, 7.919, 12.978], [7.186, 9.444, 6.989], [7.495, 2.891, 17.992], [3.086, 10.979, 23.987], [8.641, 11.05, 17.74], [6.489, 1.074, 18.383], [8.322, 3.332, 21.986], [6.582, 8.539, 23.942], [6.588, 10.982, 23.99], [4.833, 4.58, 23.57], [7.98, 4.067, 16.351], [6.585, 1.921, 22.465], [8.056, 6.045, 15.28], [6.646, 2.122, 20.242], [3.084, 3.286, 23.937], [4.724, 8.213, 16.54], [3.088, 7.166, 22.464], [8.335, 0.802, 22.176], [-0.448, 7.393, 20.366], [3.083, 5.729, 23.995], [5.305, 6.565, 15.242], [1.328, 3.326, 21.985], [-0.412, 5.726, 24.0], [8.33, 8.58, 21.984], [4.837, 0.803, 22.173], [6.652, 7.568, 20.375], [4.724, 2.081, 18.422], [4.388, 4.648, 17.99], [1.341, 3.576, 19.865], [6.794, 9.951, 19.57], [-0.462, 2.164, 20.2], [4.838, 9.831, 23.562], [4.831, 3.329, 21.982], [4.388, 4.895, 16.037], [6.583, 5.731, 23.999], [8.131, 3.751, 19.818], [1.32, 7.442, 18.437], [-0.422, 3.284, 23.94], [8.332, 4.581, 23.574], [4.962, 8.788, 19.866], [4.837, 6.05, 22.18], [4.165, 9.576, 15.269], [6.585, 7.169, 22.47], [3.073, 7.432, 20.334], [3.053, 2.193, 20.352], [1.339, 9.828, 23.563], [-0.411, 7.163, 22.467], [4.83, 3.627, 19.838], [8.931, 7.718, 18.082], [1.344, 8.575, 21.978], [6.578, 3.288, 23.943], [3.092, 8.537, 23.935], [8.337, 6.054, 22.188], [1.418, 8.807, 19.904], [3.085, 1.917, 22.462], [8.302, 8.618, 19.903], [8.993, 2.55, 15.499], [1.486, 10.18, 18.32], [6.153, 4.055, 15.627], [-0.406, 8.534, 23.934], [3.289, 6.561, 16.561], [1.337, 6.048, 22.177], [8.336, 9.832, 23.568], [6.647, 8.631, 16.43], [-0.457, 9.876, 19.984], [-0.414, 10.975, 23.993], [3.032, 6.168, 18.66], [-0.158, 0.867, 18.729], [-0.478, 4.675, 20.158], [1.333, 0.8, 22.174], [-0.416, 1.916, 22.467], [1.334, 4.58, 23.57], [1.46, 2.166, 18.353], [4.838, 8.578, 21.978], [3.123, 0.87, 18.743], [1.322, 4.95, 18.305], [0.474, 5.199, 12.65], [-0.276, 6.144, 18.745], [4.725, 7.442, 18.441], [8.456, 11.181, 15.687], [0.207, 6.988, 15.848], [3.914, 2.67, 14.538], [3.848, 2.039, 15.652], [5.243, 0.545, 14.755], [4.692, 10.044, 18.056], [7.137, 2.764, 11.835], [3.479, 3.872, 14.438], [8.414, 7.854, 16.151], [6.666, 6.503, 13.799], [8.778, 5.018, 17.938], [4.521, 2.053, 13.539], [3.094, 4.716, 20.144], [3.194, 9.928, 20.186], [0.98, 7.885, 15.752], [9.434, 9.476, 15.596], [1.706, 8.769, 15.637], [6.524, 1.0, 16.203], [6.487, 4.73, 20.02]]}, "run_times": ["melt and quench of 2 cells with the learned potential PET-MAD, 64 runs (168 atoms): 2,251 to 5,944 s each on 4 vCPUs (AMD EPYC, Intel Xeon).", "r²SCAN relaxation, 119 runs (168 atoms): 182 to 920 s each on 16 vCPUs (AMD EPYC, Intel Xeon).", "HSE06 single point, 4 runs (168 atoms): 528 to 928 s each on 16 vCPUs (AMD EPYC, Intel Xeon)."]}